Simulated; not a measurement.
{"formula": "CsAcTiS4", "space_group": "P2_1/m", "property": "spin–orbit splittings at the band edges", "method": {"name": "r²SCAN with spin–orbit coupling", "program": "dft", "known_error": "In our tests on 11 semiconductors with no atom heavier than tellurium, r²SCAN's split-off energies were typically 5% under the measured ones (in Carrier and Wei, arXiv:cond-mat/0403409), while its gaps are usually too narrow, and its spin splittings have had only one test against measurement (Sakano et al., arXiv:1205.3005)."}, "notes": ["The bands, and so the gap, were made self-consistent with spin–orbit coupling, with no atom moved.", "The crystal has an inversion, which with time reversal keeps every level twofold, so no band's spins are split.", "Coordinates of k are in the reciprocal axes of the conventional cell.", "The remaining notes are on the crystal's structure and ground state.", "The gap in r²SCAN+rVV10 is typically 20 to 30% too narrow, by our tests."], "structure": {"cell": {"a": 6.959, "b": 6.813, "c": 9.489, "beta": 108.48}, "sites": [["Cs", "2e", 0.2168, 0.25, 0.4347], ["Ac", "2e", 0.2669, 0.25, 0.9512], ["Ti", "2e", 0.7055, 0.25, 0.8186], ["S", "2e", 0.8977, 0.25, 0.0588], ["S", "2e", 0.9064, 0.25, 0.6748], ["S", "4f", 0.5095, 0.0055, 0.2146]], "relaxed_in": "r²SCAN+rVV10", "starting_structure": "a calculated one from the Alexandria database"}, "values": {"r²SCAN_gap_without_the_coupling_eV": 2.64, "r²SCAN_gap_with_the_coupling_eV": 2.63, "valence_top_at": "near k = (0.31, 0, 0.32)", "conduction_bottom_at": "near k = (0.15, 0, 0)", "valence_spin_splitting_meV": 0, "valence_spin_splitting_coefficient_α_eV_Å": 0, "conduction_spin_splitting_meV": 0, "conduction_spin_splitting_coefficient_α_eV_Å": 0}, "ground_state": {"method": "r²SCAN+rVV10", "program": "dft", "energy_above_hull_meV_per_atom": 0, "magnetic_order": "none"}, "notes_on_the_results": {"notes": ["Without the coupling, neither edge is a threefold level that lies clear of the other bands, so no split-off energy is given."]}, "run_times": {"this_property": ["r²SCAN single point (14 atoms, 24 k-points): 18 s on 4 vCPUs (Intel Xeon).", "r²SCAN single point (14 atoms, 96 k-points): 11 s on 16 vCPUs (AMD EPYC).", "r²SCAN single point with band energies, 2 runs (14 atoms, 24 k-points): 12 s (bands at 33 k-points) and 31 s (bands at 76 k-points) on 16 vCPUs.", "r²SCAN single point with band energies (14 atoms, 24 k-points, bands at 22 k-points): 27 s on 4 vCPUs (Intel Xeon).", "r²SCAN+SOC single point with band energies (14 atoms, 24 k-points, with a search for the band edges over many further k-points): 12 min on 16 vCPUs (Intel Xeon).", "Together these used 3.4 vCPU-hours."]}}